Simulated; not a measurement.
{"formula": "La3RuAl3Sn2", "space_group": "P-62m", "property": "electric field gradients and quadrupole couplings", "method": {"name": "r²SCAN", "program": "dft", "known_error": "In our tests on 74 crystals, 83 quadrupole couplings of various elements lay typically 10% from the measured ones, and within 25% four times in five, though small ones can be far off."}, "notes": ["The gradients are for atoms at rest. Vzz is the tensor's principal value of largest size. A coupling is the size of eQVzz/h, for the isotope's tabulated quadrupole moment Q (Stone, IAEA, INDC(NDS)-0833, 2021).", "Spin–orbit coupling is left out, which can move the gradients at and beside Sn. In our tests it moved some heavy elements' by next to nothing, and Bi's in Bi₂Se₃ by over half."], "caution": "Some of these results are doubtful; see the notes after them.", "structure": {"cell": {"a": 7.513, "c": 4.572}, "sites": [["La", "3f", 0.3889, 0, 0], ["Ru", "1a", 0, 0, 0], ["Al", "3g", 0.7902, 0, 0.5], ["Sn", "2d", "1/3", "2/3", 0.5]], "relaxed_in": "r²SCAN", "starting_structure": "a guess, made by putting other elements into a known structure and scaling its cell"}, "values": {"sites": {"La": {"Vzz_1e21_V_per_m2": -4.86, "asymmetry": 0.78, "isotope": "139La", "quadrupole_coupling_size_MHz": 24.2, "highest_NQR_line_MHz": 4.85}, "Ru": {"Vzz_1e21_V_per_m2": -3.46, "asymmetry": 0.0, "isotope": "101Ru", "quadrupole_coupling_size_MHz": 38.5, "highest_NQR_line_MHz": 11.5}, "Al": {"Vzz_1e21_V_per_m2": -2.84, "asymmetry": 0.02, "Vzz_axis": "along c", "isotope": "27Al", "quadrupole_coupling_size_MHz": 10.1, "highest_NQR_line_MHz": 3.02}, "Sn": {"Vzz_1e21_V_per_m2": -18.3, "asymmetry": 0.0}}}, "ground_state": {"method": "r²SCAN", "program": "dft", "energy_above_hull_meV_per_atom": 113, "magnetic_order": "none"}, "notes_on_the_results": {"notes": ["By Löwdin's projections, Al's p orbital along the axis of Vzz holds 0.84 electrons, and the two across it 0.65 each on average. These counts move charge from anions to cations, so they compare only between sites with like neighbours, and to about 0.03 electron. In our tests an imbalance of under 0.2 electron followed the gradient poorly.", "At La, Ru and Sn, a coarser mesh of k-points may change the gradient by up to a quarter, or by 0.04 × 10²¹ V/m² where it is small."]}, "run_times": {"this_property": ["r²SCAN single point with electric field gradients (9 atoms, 2,178 k-points): 19 s on 16 vCPUs (AMD EPYC).", "r²SCAN single point with electric field gradients (9 atoms, 1,134 k-points): 40 s on 4 vCPUs (AMD EPYC).", "r²SCAN single point (9 atoms, 539 k-points): 32 s on 4 vCPUs (AMD EPYC).", "Together these used 9.9 vCPU-minutes."]}}